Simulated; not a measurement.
{"formula": "VMo2Cr", "space_group": "Fm-3m", "property": "relaxed structure and formation energy", "method": {"name": "r²SCAN", "program": "dft", "known_error": "On alloys and other crystals with few anions or none in our tests, it missed measured formation enthalpies by 0.05 eV per atom and volumes by 1.5% on average. Its competing phases and elements may have used any of our builds. Put on one zero, their energies agreed within 0.13 meV per atom in nine of ten, but about one magnetic run in fifty ended in another state."}, "notes": ["A learned potential took the relaxation's first steps, and DFT finished it. No distortion of lower symmetry was looked for, except any that an order of spins or orbitals brings, so the crystal may be unstable against one.", "The hull is built from a list of measured and predicted phases of these elements, in the same method. Most of those were relaxed by a learned potential and then loosely by DFT, which in a few left the potential's cell as it was.", "In our tests the cohesive energies of 22 transition metals missed by 0.4 eV per atom on average, and a compound carries its elements' errors in proportion.", "The states at the Fermi level are averaged over about 0.1 eV.", "The formation energy is relative to bcc V, bcc Mo and antiferromagnetic bcc Cr.", "Our list of phases has no other structure of this formula, so none was compared.", "r²SCAN puts the magnetic metals Cr, Fe and Co too low in energy beside many of their compounds, so one that has been made can seem unstable, most of all where that element is among its competing phases. In our tests, the formation energies of CoSb, Co₂P, Zr₂Co, HfCo₂, FeGe, FeSi and Cr₃Si lay about 0.1 to 0.2 eV per atom above measured ones, but those of Pt's alloys with Cr or Fe (CrPt₃, FePt, FePt₃ and Fe₃Pt) lay about as far below."], "values": {"formation_energy_eV_per_atom": 0.014, "energy_above_hull_meV_per_atom": 112, "cohesive_energy_eV_per_atom": 4.84, "band_gap_eV": 0.0, "states_at_fermi_level_per_eV_per_atom": 0.55, "unenhanced_sommerfeld_coefficient_mJ_per_K2_per_mol_of_atoms": 1.29, "density_g_per_cm3": 8.81, "volume_Å3_per_atom": 13.9, "magnetic_order": "none", "list_of_orders": [{"order": "parallel spins (0.2 μB on Cr)", "energy_meV_per_magnetic_atom": -0.9}, {"order": "no moments", "energy_meV_per_magnetic_atom": 0}], "dimensions_of_bonding": 3, "is_polar": false, "nearest_neighbours_Å": {"Mo–Cr": 2.62, "V–Mo": 2.62}, "neighbours": {"V": "8 Mo at 2.62 Å and 6 Cr at 3.03 Å", "Mo": "4 V at 2.62 Å, 4 Cr at 2.62 Å and 6 Mo at 3.03 Å", "Cr": "8 Mo at 2.62 Å and 6 V at 3.03 Å"}, "lowest_mixture_of_other_formulas": [{"formula": "VMo2", "space_group": "I4/mmm", "share_of_atoms": 0.75, "formation_energy_eV_per_atom": -0.131, "structure_is_from": "Alexandria"}, {"formula": "Cr", "share_of_atoms": 0.25}], "energy_above_that_mixture_meV_per_atom": 112}, "structure": {"cell": {"a": 6.059}, "sites": [["V", "4a", 0, 0, 0], ["Mo", "8c", 0.25, 0.25, 0.25], ["Cr", "4b", 0.5, 0.5, 0.5]], "relaxed_in": "r²SCAN", "before_relaxation": {"source": "a calculated one from the Alexandria database", "space_group": "Fm-3m", "cell": {"a": 6.092}, "sites": [["V", "4a", 0, 0, 0], ["Mo", "8c", 0.25, 0.25, 0.25], ["Cr", "4b", 0.5, 0.5, 0.5]]}}, "notes_on_the_results": {"notes": ["This is the lowest state found from five collinear starts. The list's distances and energies, per Cr, are from rougher runs with fewer k-points, on the structure relaxed from parallel spins. With the two compared states relaxed and with the full k-points, none of them keeps its moments."]}, "run_times": {"relaxation_and_ground_state": ["The learned potential PET-OMat, first guess at the structure, which DFT may not use (4 atoms): 8 s on 4 vCPUs (AMD EPYC).", "r²SCAN single point, 9 runs: from 6 s (4 atoms, 8×8×8 k-mesh, spin-polarised, light settings) to 40 s (8 atoms, 256 k-points, spin-polarised, light settings) on 4 vCPUs (Intel Xeon), summing to 2.5 min.", "r²SCAN relaxation, 5 runs (4 atoms): from 11 s (16×16×16 k-mesh, 2 steps) to 19 s (9×9×9 k-mesh, spin-polarised, 7 steps) on 4 vCPUs (Intel Xeon), summing to 76 s.", "r²SCAN relaxation, 2 runs (4 atoms, 16×16×16 k-mesh, spin-polarised, 2 steps): 11 to 13 s each on 16 vCPUs (Intel Xeon).", "r²SCAN single point, 2 runs (spin-polarised, light settings): 9 s (4 atoms, 8×8×8 k-mesh) and 42 s (8 atoms, 256 k-points) on 4 vCPUs (Intel Xeon).", "r²SCAN single point with band energies (4 atoms, 9×9×9 k-mesh, bands at 132 k-points): 5 s on 4 vCPUs (Intel Xeon).", "Together these used 26 vCPU-minutes."]}}